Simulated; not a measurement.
{"formula": "C11H17N3O3", "space_group": "Pc", "property": "electric field gradients and quadrupole couplings", "method": {"name": "r²SCAN+rVV10", "program": "dft", "known_error": "In our tests on 74 crystals, 83 quadrupole couplings of various elements lay typically 10% from the measured ones, and within 25% four times in five, though small ones can be far off."}, "notes": ["The gradients are for atoms at rest. Vzz is the tensor's principal value of largest size. A coupling is the size of eQVzz/h, for the isotope's tabulated quadrupole moment Q (Stone, IAEA, INDC(NDS)-0833, 2021). A site's number counts its element's sites in the structure's order.", "Our tests had no ²H, and no ¹⁴N in a molecule. Where water or a CH₃, NH₃ or NH₄ group turns, a measured coupling is an average, and can be far smaller.", "The remaining notes are on the crystal's structure and ground state.", "In a crystal of molecules, the gap in r²SCAN+rVV10 was typically 35 to 45% narrower than by G₀W₀ in our tests."], "caution": "Some of these results are doubtful; see the notes after them.", "structure": {"cell": {"a": 3.859, "b": 8.301, "c": 17.117, "beta": 100.37}, "sites": [["C", "2a", 0, 0.0045, 0], ["C", "2a", 0.0746, 0.1719, 0.9868], ["C", "2a", 0.0624, 0.1151, 0.4434], ["C", "2a", 0.2783, 0.3744, 0.8995], ["C", "2a", 0.2744, 0.0949, 0.8627], ["C", "2a", 0.2784, 0.1881, 0.3235], ["C", "2a", 0.4752, 0.4729, 0.1999], ["C", "2a", 0.5689, 0.442, 0.628], ["C", "2a", 0.676, 0.2686, 0.6472], ["C", "2a", 0.8221, 0.0723, 0.1332], ["C", "2a", 0.8695, 0.9567, 0.0693], ["H", "2a", 0.0343, 0.2402, 0.2915], ["H", "2a", 0.2167, 0.4486, 0.9473], ["H", "2a", 0.1139, 0.4092, 0.8435], ["H", "2a", 0.2788, 0.4594, 0.725], ["H", "2a", 0.4357, 0.2827, 0.3566], ["H", "2a", 0.3439, 0.4443, 0.5789], ["H", "2a", 0.3681, 0.3537, 0.1835], ["H", "2a", 0.422, 0.1311, 0.282], ["H", "2a", 0.455, 0.2013, 0.6626], ["H", "2a", 0.5539, 0.389, 0.8946], ["H", "2a", 0.6312, 0.165, 0.1096], ["H", "2a", 0.7055, 0.4594, 0.247], ["H", "2a", 0.7422, 0.0108, 0.1832], ["H", "2a", 0.7809, 0.5067, 0.6067], ["H", "2a", 0.8358, 0.2698, 0.5332], ["H", "2a", 0.8886, 0.2615, 0.6991], ["H", "2a", 1.067, 0.1369, 0.1534], ["O", "2a", 0.0029, 0.2618, 0.4481], ["O", "2a", 0.0302, 0.2837, 0.0311], ["O", "2a", 0.3941, 0.1342, 0.8038], ["N", "2a", 0.2072, 0.2068, 0.9172], ["N", "2a", 0.2026, 0.0641, 0.3783], ["N", "2a", 0.7918, 0.196, 0.5788]], "relaxed_in": "r²SCAN+rVV10", "starting_structure": "a measured one from the Crystallography Open Database"}, "values": {"sites": {"C1": {"Vzz_1e21_V_per_m2": -1.07, "asymmetry": 0.14}, "C2": {"Vzz_1e21_V_per_m2": 2.86, "asymmetry": 0.98}, "C3": {"Vzz_1e21_V_per_m2": 2.8, "asymmetry": 0.92}, "C4": {"Vzz_1e21_V_per_m2": 3.82, "asymmetry": 0.31}, "C5": {"Vzz_1e21_V_per_m2": 2.17, "asymmetry": 0.71}, "C6": {"Vzz_1e21_V_per_m2": 3.7, "asymmetry": 0.18}, "C7": {"Vzz_1e21_V_per_m2": 0.46, "asymmetry": 0.39}, "C8": {"Vzz_1e21_V_per_m2": -0.85, "asymmetry": 0.92}, "C9": {"Vzz_1e21_V_per_m2": 3.32, "asymmetry": 0.05}, "C10": {"Vzz_1e21_V_per_m2": 1.2, "asymmetry": 0.49}, "C11": {"Vzz_1e21_V_per_m2": 3.97, "asymmetry": 0.47}, "H1": {"Vzz_1e21_V_per_m2": 2.78, "asymmetry": 0.08, "isotope": "2H", "quadrupole_coupling_size_MHz": 0.192, "highest_NQR_line_MHz": 0.148}, "H2": {"Vzz_1e21_V_per_m2": 2.78, "asymmetry": 0.05, "isotope": "2H", "quadrupole_coupling_size_MHz": 0.192, "highest_NQR_line_MHz": 0.146}, "H3": {"Vzz_1e21_V_per_m2": 2.81, "asymmetry": 0.08, "isotope": "2H", "quadrupole_coupling_size_MHz": 0.194, "highest_NQR_line_MHz": 0.149}, "H4": {"Vzz_1e21_V_per_m2": 2.83, "asymmetry": 0.03, "isotope": "2H", "quadrupole_coupling_size_MHz": 0.195, "highest_NQR_line_MHz": 0.148}, "H5": {"Vzz_1e21_V_per_m2": 2.74, "asymmetry": 0.08, "isotope": "2H", "quadrupole_coupling_size_MHz": 0.189, "highest_NQR_line_MHz": 0.146}, "H6": {"Vzz_1e21_V_per_m2": 2.72, "asymmetry": 0.02, "isotope": "2H", "quadrupole_coupling_size_MHz": 0.188, "highest_NQR_line_MHz": 0.142}, "H7": {"Vzz_1e21_V_per_m2": 2.88, "asymmetry": 0.02, "isotope": "2H", "quadrupole_coupling_size_MHz": 0.199, "highest_NQR_line_MHz": 0.15}, "H8": {"Vzz_1e21_V_per_m2": 2.81, "asymmetry": 0.06, "isotope": "2H", "quadrupole_coupling_size_MHz": 0.194, "highest_NQR_line_MHz": 0.149}, "H9": {"Vzz_1e21_V_per_m2": 2.7, "asymmetry": 0.07, "isotope": "2H", "quadrupole_coupling_size_MHz": 0.187, "highest_NQR_line_MHz": 0.143}, "H10": {"Vzz_1e21_V_per_m2": 2.81, "asymmetry": 0.09, "isotope": "2H", "quadrupole_coupling_size_MHz": 0.194, "highest_NQR_line_MHz": 0.15}, "H11": {"Vzz_1e21_V_per_m2": 2.76, "asymmetry": 0.05, "isotope": "2H", "quadrupole_coupling_size_MHz": 0.191, "highest_NQR_line_MHz": 0.145}, "H12": {"Vzz_1e21_V_per_m2": 2.82, "asymmetry": 0.03, "isotope": "2H", "quadrupole_coupling_size_MHz": 0.195, "highest_NQR_line_MHz": 0.147}, "H13": {"Vzz_1e21_V_per_m2": 2.77, "asymmetry": 0.06, "isotope": "2H", "quadrupole_coupling_size_MHz": 0.192, "highest_NQR_line_MHz": 0.147}, "H14": {"Vzz_1e21_V_per_m2": 2.66, "asymmetry": 0.04, "isotope": "2H", "quadrupole_coupling_size_MHz": 0.184, "highest_NQR_line_MHz": 0.14}, "H15": {"Vzz_1e21_V_per_m2": 2.73, "asymmetry": 0.18, "isotope": "2H", "quadrupole_coupling_size_MHz": 0.189, "highest_NQR_line_MHz": 0.15}, "H16": {"Vzz_1e21_V_per_m2": 2.59, "asymmetry": 0.06, "isotope": "2H", "quadrupole_coupling_size_MHz": 0.179, "highest_NQR_line_MHz": 0.137}, "H17": {"Vzz_1e21_V_per_m2": 2.88, "asymmetry": 0.05, "isotope": "2H", "quadrupole_coupling_size_MHz": 0.199, "highest_NQR_line_MHz": 0.152}, "O1": {"Vzz_1e21_V_per_m2": -14.2, "asymmetry": 0.43, "isotope": "17O", "quadrupole_coupling_size_MHz": 8.81, "highest_NQR_line_MHz": 2.56}, "O2": {"Vzz_1e21_V_per_m2": -15.2, "asymmetry": 0.26, "isotope": "17O", "quadrupole_coupling_size_MHz": 9.41, "highest_NQR_line_MHz": 2.79}, "O3": {"Vzz_1e21_V_per_m2": -14.3, "asymmetry": 0.39, "isotope": "17O", "quadrupole_coupling_size_MHz": 8.87, "highest_NQR_line_MHz": 2.59}, "N1": {"Vzz_1e21_V_per_m2": -7.74, "asymmetry": 0.07, "Vzz_axis": "at 90° to its shortest bond (to C)", "isotope": "14N", "quadrupole_coupling_size_MHz": 3.82, "highest_NQR_line_MHz": 2.93}, "N2": {"Vzz_1e21_V_per_m2": -7.79, "asymmetry": 0.08, "Vzz_axis": "at 90° to its shortest bond (to C)", "isotope": "14N", "quadrupole_coupling_size_MHz": 3.85, "highest_NQR_line_MHz": 2.97}, "N3": {"Vzz_1e21_V_per_m2": -4.42, "asymmetry": 0.89, "Vzz_axis": "at 88° to the line to its nearest atom, an H", "isotope": "14N", "quadrupole_coupling_size_MHz": 2.18, "highest_NQR_line_MHz": 2.12}}}, "ground_state": {"method": "r²SCAN+rVV10", "program": "dft", "energy_above_hull_meV_per_atom": 124, "magnetic_order": "none"}, "notes_on_the_results": {"notes": ["By Löwdin's projections, N1's p orbital along the axis of Vzz holds 1.56 electrons, and the two across it 1.19 each on average; N2's p orbital along the axis of Vzz holds 1.56 electrons, and the two across it 1.19 each on average; N3's p orbital along the axis of Vzz holds 1.50 electrons, and the two across it 1.25 each on average. These counts move charge from anions to cations, so they compare only between sites with like neighbours, and to about 0.03 electron. In our tests such counts followed large changes of a gradient, but not always those of about 10%.", "Where the asymmetry is near 1, Vzz's sign and axis say little.", "The remaining notes are on the crystal's structure and ground state.", "Its volume ends 9% smaller and its cell's a ends 6% shorter than in the measured structure from which it began. The calculation leaves out thermal and zero-point expansion."]}, "run_times": {"this_property": ["r²SCAN+rVV10 single point with electric field gradients (68 atoms, 80 k-points): 17 s on 16 vCPUs (AMD EPYC).", "r²SCAN+rVV10 single point (68 atoms, 80 k-points): 44 s on 16 vCPUs (AMD EPYC).", "Together these used 16 vCPU-minutes."]}}